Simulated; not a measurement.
{"formula": "ZrNiPdAl", "space_group": "P6_3mc", "property": "plasma frequency and Fermi velocity", "method": {"name": "r²SCAN", "program": "The DFT code and BoltzTraP2 26.3.1", "known_error": "In our tests on 28 metals, its plasma frequencies missed the measured ones by 13% in the median and were mostly too high, most of all in the magnets Fe and FeSn, at 1.7 and 2.6 times the measured."}, "notes": ["BoltzTraP2 interpolated the bands from 150 irreducible k-points. The sums over the Fermi surface are at 300 K, without spin–orbit coupling. The plasma frequency is Drude's, unscreened. All electrons are taken to have one mean free path λ, which isn't calculated. Correlations that make electrons heavier are left out."], "structure": {"cell": {"a": 4.18, "c": 8.36}, "sites": [["Zr", "2b", "1/3", "2/3", 0], ["Ni", "2b", "1/3", "2/3", 0.3346], ["Pd", "2b", "1/3", "2/3", 0.6651], ["Al", "2a", 0, 0, 0.2639]], "relaxed_in": "r²SCAN", "starting_structure": "a calculated one from the Open Quantum Materials Database"}, "values": {"plasma_frequency_eV": 4.44, "rms_fermi_velocity_1e5_m_per_s": 4.1, "resistivity_times_mean_free_path_1e-16_ohm_m2": 11.1, "lowest_plasma_frequency_eV": 3.88, "highest_plasma_frequency_eV": 4.69, "resistivity_times_mean_free_path_along_best_axis_1e-16_ohm_m2": 9.93, "resistivity_times_mean_free_path_along_worst_axis_1e-16_ohm_m2": 14.3}, "ground_state": {"method": "r²SCAN", "program": "dft", "energy_above_hull_meV_per_atom": 26, "magnetic_order": "none"}, "notes_on_the_results": {"notes": ["The plasma frequency is 4.69 eV in the ab plane and 3.88 along c, with a root mean square of 4.44. On their own k-mesh, these sums have 0.71 states per eV and atom at the Fermi level.", "The resistivity times λ is 9.93 × 10⁻¹⁶ Ω m² in the ab plane and 14.3 along c, with a harmonic mean of 11.1."]}, "run_times": {"this_property": ["r²SCAN single point with band energies, 2 runs (8 atoms, 500 k-points): 33 s (bands at 64 k-points) and 59 s (bands at 150 k-points) on 4 vCPUs (Intel Xeon).", "r²SCAN single point with band energies (8 atoms, 500 k-points, bands at 320 k-points): 23 s on 16 vCPUs (Intel Xeon).", "BoltzTraP2, band interpolation and Boltzmann transport, 2 runs (8 atoms, 6 bands): 5 s (64 irreducible k-points) and 6 s (150 irreducible k-points) on 4 vCPUs (AMD EPYC).", "Together these used 13 vCPU-minutes."]}}